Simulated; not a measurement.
{"formula": "MgAlB4", "space_group": "Immm", "property": "orbital make-up of the electronic states", "method": {"name": "r²SCAN, with Löwdin's projections of the states", "program": "our DFT code", "known_error": "In our tests on 61 crystals, our DFT code and VASP agreed within 0.05 eV on a centre and 1 point on a share nine times in ten, but another choice of orbitals often changes a share by 10 to 60% of itself, and typically moves a centre by 0.1 eV, or by 0.3 for an early metal's d and 0.7 for a metal's p."}, "notes": ["Our DFT code projects the states on free atoms' orbitals, made orthogonal by Löwdin's method, and our own script averages over energy, so counts and shares are approximate.", "A shell's centre is the mean energy of the middle 80% of its filled states, over all its element's atoms, and its marks are the means around their 10% and 90% points. Its count includes its share of the bonds, so a formally empty shell has one too.", "Energies are from the Fermi level, and states are counted down to −17 eV. A shell may have gaps between its marks, so its centre is a mean and needn't be a level. Weight in a distant band can pull a mark far out, and the centre too.", "Densities of states are of both spins, and are converged to about 5%, except beside narrow peaks and in dips. Those at the Fermi level are averaged over about 0.1 eV, so beside a steep edge they take in its tail.", "The rest of the states lies in shells that aren't named, such as most elements' outer s, or in no orbital, as between the atoms. Most metals' empty p shells aren't projected on, so their neighbours' counts and shares take in part of that weight."], "caution": "The crystal's structure or ground state is in some doubt; see the notes after the results.", "values": {"filled_shells": {"Al 3p": {"electrons_per_atom": 1.5, "centre_eV": -7.49, "lower_mark_eV": -12.8, "upper_mark_eV": -2.0}, "B 2p": {"electrons_per_atom": 2.8, "centre_eV": -4.68, "lower_mark_eV": -9.9, "upper_mark_eV": -1.2}}, "states_at_the_fermi_level_per_eV_per_atom": 0.12, "mean_states_per_eV_per_atom_in_ranges_from_the_fermi_level": {"−1.5 to 0 eV": 0.19, "−0.3 to 0 eV": 0.14, "0 to 0.3 eV": 0.099, "0 to 1.5 eV": 0.092}, "shares_at_the_fermi_level_percent": {"B 2p": 79, "Al 3p": 8, "the rest": 12}, "states_at_the_fermi_level_per_eV_per_atom_of_its_element": {"Al 3p": 0.06, "B 2p": 0.14}}, "structure": {"cell": {"a": 3.039, "b": 5.252, "c": 6.673}, "sites": [["Mg", "2a", 0, 0, 0], ["Al", "2c", 0.5, 0.5, 0], ["B", "8l", 0, 0.3334, 0.2509]], "relaxed_in": "r²SCAN", "starting_structure": "a calculated one from the Open Quantum Materials Database"}, "ground_state": {"method": "r²SCAN", "program": "our DFT code", "energy_above_hull_meV_per_atom": 29, "magnetic_order": "none"}, "notes_on_the_results": {"notes": ["Within 1.5 eV of the Fermi level the density of states, per eV and atom and averaged over about 0.1 eV, is highest (0.23) at the lower end of that range. Within 1.5 eV of the Fermi level it is lowest (0.079) at +0.65 eV.", "The remaining notes are on the crystal's structure and ground state.", "The crystal lies 29 meV per atom above another structure of this formula, one from the Materials Project in space group P6/mmm."]}, "run_times": {"this_property": ["Our DFT code, r²SCAN single point with density of states (6 atoms, 13×13×13 k-mesh, 25×25×25 k-mesh for the density of states): 11 s on 16 vCPUs (AMD EPYC)."]}}